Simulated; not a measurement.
{"formula": "FeAl6", "space_group": "Cmcm", "property": "electron–phonon coupling and superconductivity", "method": {"name": "Harmonic phonons and their coupling to the electrons by linear response in r²SCAN, without spin–orbit coupling, and then the isotropic Eliashberg equations, with an assumed μ* of 0.13, the conventional value (arXiv:cond-mat/9604124), which we take at the phonons' root mean square energy", "program": "dft", "known_error": "In our tests on 39 superconductors it gave 0.3 to 5.5 times the measured transition temperature, and typically 1.3 times, on 20 its λ was typically 1.5 times the value inferred from experiment, and a few metals that hardly superconduct, or don't, got transitions of up to 12 K."}, "notes": ["The mesh of phonons stands for a supercell 11 Å wide. The electrons' smearing of 0.4 eV, with which the phonons were calculated, can hide a weak charge-density wave. For the sums over the Fermi surface, the phonons and their coupling were interpolated onto a much denser mesh.", "Our own script gets the gap at 0 K, which is Δ and not 2Δ, from the isotropic transition by Mitrović's fit, the coherence length from that gap, and the penetration depth from λ and the plasma energy, as means over directions for a crystal without defects.", "The remaining notes are on the crystal's structure and ground state.", "r²SCAN puts the magnetic metals Cr, Fe and Co too low in energy beside many of their compounds, so one that has been made can seem unstable, most of all where that element is among its competing phases."], "caution": "Some of these results are doubtful; see the notes after them.", "structure": {"cell": {"a": 7.38, "b": 6.408, "c": 8.682}, "sites": [["Fe", "4c", 0, 0.0386, 0.25], ["Al", "8e", 0.1767, 0, 0], ["Al", "8f", 0, 0.3524, 0.0984], ["Al", "8g", 0.1819, 0.7088, 0.25]], "relaxed_in": "r²SCAN", "starting_structure": "a calculated one from the Materials Project"}, "values": {"electron_phonon_coupling_lambda": 0.45, "lambda_by_the_element_that_moves": {"Fe": 0.07, "Al": 0.38}, "three_lowest_branches_share_of_lambda_percent": 21, "most_strongly_coupled_share_of_the_zone_that_gives_half_of_lambda_percent": 39, "superconducting_temperature_K": 0.84, "superconducting_temperature_at_other_mu_star_K": {"0.10": 1.7, "0.16": 0.35}, "superconducting_temperature_anisotropic_K": 0.91, "superconducting_temperature_by_mcmillans_formula_K": 1.0, "superconducting_temperature_by_allen_and_dynes_formula_K": 1.1, "superconducting_gap_meV": 0.13, "london_penetration_depth_nm": 73, "coherence_length_nm": 470, "sommerfeld_coefficient_with_phonon_enhancement_mJ_per_K2_per_mol_of_formula_units": 8.4, "states_of_both_spins_at_fermi_level_per_eV_per_atom": 0.35, "plasma_energy_eV": 3.3, "root_mean_square_fermi_speed_1e6_m_per_s": 0.41, "coupling_weighted_logarithmic_mean_phonon_energy_meV": 23, "coupling_weighted_root_mean_square_phonon_energy_meV": 30, "lambda_times_mean_square_phonon_energy_meV2": 400, "phonon_energy_below_which_half_of_lambda_lies_meV": 26, "highest_phonon_energy_meV": 58}, "ground_state": {"method": "r²SCAN", "program": "dft", "energy_above_hull_meV_per_atom": 6, "magnetic_order": "none"}, "notes_on_the_results": {"notes": ["The density of states is averaged over much less than 0.1 eV, and a mean over that range differs from it.", "The anisotropic transition temperature is from equations that let the gap vary over the Fermi surface, and follow the density of states away from the Fermi level. At a quarter of that temperature, the middle 90% of the states at the Fermi level have gaps of 0.096 to 0.168 meV, a spread of 55% of their mean. With a transition under 1 K, that spread is unsure, and isn't among the values.", "With an eighth of the points on the mesh for the Fermi surface, λ comes out 6% lower, and the transition 0.3 K lower. The density of states on the mesh for the Fermi surface is 5% above the converged one, so λ is probably about as much too high. The figure that is given for the states at the Fermi level is the converged one, and not the mesh's. The phonons' own mesh wasn't refined. At q = (0, 0, 0.5), q = (0.5, 0.5, 0) and q = (1, 0, 0.5) in the reciprocal axes of the cell that is given, where a distortion would double the primitive cell, the phonons are merely interpolated, so an instability there could be missed."]}, "run_times": {"this_property": ["r²SCAN single point (14 atoms, 48 k-points): 6 s on 4 vCPUs (AMD EPYC).", "r²SCAN single point (14 atoms, 500 k-points): 10 s on 16 vCPUs (AMD EPYC).", "r²SCAN relaxation (14 atoms, 192 k-points, 4 steps): 10 s on 16 vCPUs (AMD EPYC).", "r²SCAN DFPT electron–phonon coupling with its ground state, Boltzmann resistivity and Eliashberg equations (14 atoms, 216 k-points, 8-point q-mesh, 4,096-point fine k- and q-mesh): 86 min on 60 vCPUs (Intel Xeon).", "Together these used 86 vCPU-hours."]}}